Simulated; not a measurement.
{"formula": "Sb2Te3", "space_group": "R-3m", "property": "the phonon spectrum, its stability, and the vibrational entropy and zero-point energy", "method": {"name": "harmonic phonons, starting from the crystal as relaxed in r²SCAN+rVV10", "program": "dft", "settings": {"functional": "PBEsol"}, "run_in": "PBEsol", "as_run": ["The crystal was first relaxed again in that method, from 32.84 to 31.49 Å³ per atom. That method has no dispersion forces, so the low modes that move whole layers, chains or molecules are unsure."], "by_quantity": ["standard entropy: PBEsol, harmonic, at 298 K, on the crystal relaxed again in that", "heat capacity: PBEsol, harmonic, at constant volume, at 298 K, on the crystal relaxed again in that", "highest phonon at Γ without LO–TO splitting: PBEsol, harmonic, on the crystal relaxed again in that"], "in_general": "Force constants come from frozen waves, after relaxing the crystal again if the functional is another, and the LO–TO splitting from Born charges. Anharmonicity is left out, so a structure that heat keeps stable can have imaginary modes. Soft modes depend strongly on the cell, and therefore on the functional. Nine in ten simple crystals' entropies lie within 6% of measured ones (76 tests; CRC Handbook; Robie and Hemingway, 1995). The DFT code gives the forces and Born charges. Our own scripts find the force constants and frequencies at the calculated wavevectors. phonopy interpolates between them, and the scripts sum over its modes."}, "notes": ["Dispersion: every mode's frequency in cm⁻¹ along three lines from Γ, in the reciprocal axes of the conventional cell, up to the wave that doubles the primitive cell. A point with * is interpolated. On a superlattice under 10 Å across, a low mode with * can be off by half or more, as one was in HfVGe."], "caution": "Some of these results are doubtful; see the notes after them.", "values": {"has_no_imaginary_phonon_by_PBEsol": true, "lowest_optical_phonon_at_Γ_(negative_if_imaginary)_by_PBEsol_in_cm⁻¹": 50, "highest_phonon_at_Γ_without_the_LO_shift_by_PBEsol_in_cm⁻¹": 166, "lowest_phonon_among_the_waves_that_double_the_cell_(negative_if_imaginary)_by_PBEsol_in_cm⁻¹": 21, "most_imaginary_phonon_(negative_or_0_if_there_is_none)_by_PBEsol_in_cm⁻¹": 0, "top_of_the_phonon_spectrum_by_PBEsol_in_cm⁻¹": 169, "mean_phonon_frequency_by_PBEsol_in_cm⁻¹": 89, "ratio_of_the_lowest_phonon_gap's_upper_edge_to_its_lower_(1_if_there_is_no_gap)_by_PBEsol": 1, "zero-point_energy_by_PBEsol_in_meV_per_atom": 16.5, "vibrational_entropy_at_298_K_by_PBEsol_in_J/(K·mol_of_atoms)": 48.0, "harmonic_heat_capacity_at_298_K_by_PBEsol_in_J/(K·mol_of_atoms)": 24.5}, "structure": {"cell": {"a": 4.284, "c": 31}, "sites": [["Sb", "6c", 0, 0, 0.3971], ["Te", "3a", 0, 0, 0], ["Te", "6c", 0, 0, 0.2148]], "relaxed_in": "r²SCAN+rVV10", "starting_structure": "a measured one from the Crystallography Open Database"}, "notes_on_the_results": {"notes": ["Harmonic phonons with PBEsol, by frozen waves at 4 distinct wavevectors, interpolated by phonopy from a superlattice that is at least 8 Å across. The softest waves were calculated again with more k-points. The crystal was first relaxed again in that method, from 32.84 to 31.49 Å³ per atom. That method has no dispersion forces, so the low modes that move whole layers, chains or molecules are unsure. With so small a gap the electrons are smeared by 0.15 eV, as a metal's are, which can put some of them across it. The band gap in PBEsol is too small for Born charges, so the LO–TO splitting is left out near Γ, and the top of each band of modes may be too low.", "Structure in PBEsol: {\"group\": \"R-3m\", \"cell\": {\"a\": 4.269, \"c\": 29.929}, \"sites\": [[\"Sb\", \"6c\", 0, 0, 0.3987], [\"Te\", \"3a\", 0, 0, 0], [\"Te\", \"6c\", 0, 0, 0.211]]} Neighbours: Sb has 6 Te (3 at 3.00 and 3 at 3.15 Å) [SbTe₆ octahedron, angles 85 to 92°]. Te1 has 6 Sb at 3.15 Å. Te2 has 3 Sb at 3.00 Å.", "Stability: no mode is imaginary at the wavevectors that were calculated, and the interpolation finds none between them, though it can miss a weak instability to a uniform strain.", "At Γ the optical modes are at 50 (×2), 69, 74 (×2), 100 (×2), 107, 117 (×2), 148 and 166 cm⁻¹. The whole spectrum's top is 169 cm⁻¹.", "On the zone's boundary, where a wave doubles the cell, the lowest mode at each point is 21 cm⁻¹ at q = (0, 0, 3/2), 37 cm⁻¹ at q = (1/2, 0, 1/2) and 40 cm⁻¹ at q = (0, 1/2, 1). The softest has 52% of its kinetic energy on Sb and 48% on Te, and moves the atoms mostly perpendicular to c. Sb moves furthest. Here q is in the reciprocal axes of the conventional cell.", "The spectrum has no gap wider than 6 cm⁻¹.", "The mean frequency is 89 cm⁻¹. By element it is 90 for Sb and 88 for Te. At 298 K the root-mean-square displacement along one axis, averaged over all directions, is 0.118 Å for Sb and 0.107 Å for Te. The displacements are rough, since they rest on long waves that slide layers, chains or molecules past one another.", "The zero-point energy is 16.5 meV per atom, and the vibrational free energy, with it, is −70 meV per atom at 298 K, −250 at 600 K and −550 at 1000 K. At 298 K the entropy is 48.0 and the heat capacity at constant volume 24.5 J/(K·mol of atoms), which is 98% of 3R. These leave out anharmonicity and thermal expansion.", "Along (ζ, 0, 0), ζ = 0: 0 (×3), 50 (×2), 69, 74 (×2), 100 (×2), 107, 117 (×2), 148, 166; ζ = 3/8*: 39, 48, 52, 59, 68, 79, 90, 92, 98, 99, 103, 104, 115, 130, 146; ζ = 3/4*: 40, 45, 49, 52, 65, 72, 93, 93, 100, 103, 107, 113, 123, 144, 146; ζ = 9/8*: 29, 30, 40, 48, 50, 64, 94, 95, 99, 104, 109, 114, 120, 154, 162; ζ = 3/2: 40, 49, 59, 61, 63, 80, 88, 92, 100, 100, 101, 108, 110, 132, 152.", "Along (ζ, ζ, 0), ζ = 0: as above; ζ = 1/6*: 39, 45, 53, 60, 64, 75, 89, 91, 92, 100, 103, 115, 119, 135, 137; ζ = 1/4*: 46, 49, 63, 67, 70, 82, 88, 93, 95, 99, 103, 112, 114, 129, 131; ζ = 1/3*: 51, 53, 64, 64, 77, 88, 90, 92, 93, 101, 105, 113, 113, 126 (×2); ζ = 1/2: 40, 49, 59, 61, 63, 80, 88, 92, 100, 100, 101, 108, 110, 132, 152.", "Along (0, 0, ζ), ζ = 0: as above; ζ = 3/8*: 9 (×2), 11, 49 (×2), 68, 78 (×2), 100 (×2), 108, 117 (×2), 150, 167; ζ = 3/4*: 15 (×2), 21, 47 (×2), 65, 87 (×2), 101 (×2), 111, 117 (×2), 155, 168; ζ = 9/8*: 19 (×2), 28, 45 (×2), 62, 96 (×2), 103 (×2), 113, 116 (×2), 160, 169; ζ = 3/2: 21 (×2), 31, 45 (×2), 61, 99 (×2), 106 (×2), 113 (×2), 113, 163, 169."], "on_the_method": {"caveats": ["Harmonic phonons with PBEsol, by frozen waves at 4 distinct wavevectors, interpolated by phonopy from a superlattice that is at least 8 Å across. The softest waves were calculated again with more k-points. The crystal was first relaxed again in that method, from 32.84 to 31.49 Å³ per atom. That method has no dispersion forces, so the low modes that move whole layers, chains or molecules are unsure.", "The band gap in PBEsol is too small for Born charges, so the LO–TO splitting is left out near Γ, and the top of each band of modes may be too low."]}}, "run_times": {"this_calculation": ["PBEsol single point, 2 runs (5 atoms): 2 s (64 k-points) and 7 s (784 k-points) on 4 vCPUs (Intel Xeon).", "PBEsol single point, 25 runs: from 12 s (5 atoms, 784 k-points) to 97 s (10 atoms, 392 k-points) on 16 vCPUs, summing to 20 min.", "PBEsol relaxation, 2 runs (5 atoms, 338 k-points): 10 s (2 steps) and 36 s (8 steps) on 4 vCPUs (Intel Xeon).", "phonopy, phonon spectrum and thermal properties from given force constants (5 atoms): 1 s on 4 vCPUs (AMD EPYC).", "phonopy, phonon dispersion from given force constants (5 atoms): 2 s on 4 vCPUs (AMD EPYC).", "Together these used 5.5 vCPU-hours."]}}